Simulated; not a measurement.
{"material": "amorphous As₂₈Ge₁₇Se₅₅", "nominal_atomic_percent": {"As": 28.0, "Ge": 17.0, "Se": 55.0}, "how_its_cells_were_made": "A learned potential (a NEP) cooled 6 melts of about 100 atoms (starting temperature 1200 K) at 0.7 K/ps, under 0.3 GPa, and another, PET-MAD, annealed them. VASP, in r²SCAN+rVV10 without spin, then relaxed each glass's atoms and volume at 0 K. The melts were cooled under a load, which was chosen to bring six trial glasses near their measured densities. So fast a quench leaves more disorder than a real glass has, and the composition may really crystallise or unmix.", "cell": "Number 5 of 6. One cell's values scatter about the glass's.", "atoms_in_the_cell": {"As": 28, "Ge": 17, "Se": 55}, "structure": {"method": "A learned potential's quench, last relaxed in r²SCAN+rVV10 by our DFT code.", "cubic_cell_side_angstrom": 14.336, "positions_angstrom": {"As": [[7.96, 13.54, 13.59], [3.03, 1.7, 7.87], [11.97, 13.81, 12.03], [6.06, 5.69, 8.1], [7.61, 2.02, 10.2], [13.88, 12.3, 3.47], [9.86, 2.31, 11.15], [5.49, 2.86, 4.67], [8.19, 10.67, 2.98], [6.08, 11.79, 3.72], [6.85, 13.39, 7.96], [3.42, 2.08, 3.53], [2.87, 6.96, 12.65], [11.72, 6.95, 3.97], [10.25, 2.16, 0.63], [4.35, 10.58, 7.97], [1.02, 9.62, 0.41], [4.9, 5.99, 13.9], [1.83, 0.08, 9.47], [5.72, 13.62, 2.0], [2.0, 7.99, 1.94], [5.47, 8.56, 4.71], [4.51, 2.73, 1.33], [9.95, 0.62, 13.03], [3.09, 9.4, 13.35], [7.28, 4.64, 11.14], [0.01, 3.54, 2.97], [9.66, 8.52, 10.25]], "Ge": [[1.85, 11.52, 5.48], [10.6, 12.57, 7.89], [13.26, 1.12, 0.68], [11.44, 8.11, 11.97], [9.45, 9.81, 14.23], [11.31, 9.58, 8.68], [4.21, 11.24, 10.41], [2.41, 1.88, 11.05], [11.46, 11.56, 12.81], [11.08, 3.89, 4.45], [5.14, 5.24, 5.1], [12.08, 6.17, 9.29], [5.91, 8.05, 10.77], [0.6, 8.62, 3.89], [14.21, 2.92, 9.19], [9.2, 1.23, 6.48], [4.72, 14.19, 12.89]], "Se": [[1.83, 9.19, 5.88], [4.18, 2.77, 9.72], [10.47, 7.67, 14.09], [3.89, 5.79, 7.04], [8.86, 13.37, 9.34], [3.75, 7.15, 10.45], [13.9, 13.75, 13.5], [9.26, 4.21, 12.48], [0.1, 7.42, 0.6], [7.29, 5.77, 6.02], [13.1, 10.01, 3.31], [4.62, 10.04, 3.0], [7.32, 7.12, 12.36], [4.89, 13.54, 10.59], [9.31, 10.86, 12.05], [6.55, 3.28, 2.56], [13.03, 9.9, 12.13], [9.75, 6.39, 9.14], [10.74, 5.79, 5.83], [10.96, 11.43, 0.8], [2.17, 10.61, 11.47], [14.03, 6.52, 4.6], [11.19, 5.14, 2.43], [6.67, 11.01, 7.62], [11.41, 0.59, 2.05], [10.14, 10.52, 6.78], [3.24, 4.72, 0.89], [2.12, 4.0, 4.07], [0.72, 3.52, 11.33], [12.18, 3.93, 8.52], [7.36, 9.68, 0.93], [6.01, 10.26, 11.56], [14.14, 12.65, 5.84], [12.28, 11.71, 9.34], [8.34, 2.86, 8.02], [6.64, 1.23, 13.25], [0.81, 1.41, 2.04], [11.33, 0.15, 6.68], [3.46, 12.54, 6.89], [12.3, 3.01, 13.96], [13.88, 0.57, 9.17], [9.21, 2.43, 4.41], [8.14, 13.8, 1.65], [7.89, 8.8, 4.41], [1.31, 3.26, 7.37], [6.65, 8.0, 8.5], [7.75, 13.81, 5.76], [4.94, 12.36, 0.08], [13.1, 2.76, 4.91], [2.81, 1.17, 13.28], [13.01, 8.02, 8.04], [4.86, 6.72, 3.29], [12.83, 6.25, 11.54], [5.34, 4.07, 12.5], [1.93, 12.05, 3.15]]}}, "density": {"method": "The volume that VASP's r²SCAN+rVV10 gave after the learned potential's quench.", "known_error": "It was about 4% under the measured density in 32 chalcogenide glasses and films.", "g_per_cm3": 4.33}, "thermal_conductivity": {"method": "Calculated by the harmonic theory of Allen and Feldman, in r²SCAN+rVV10 without spin, by our plane-wave PAW DFT code. That relaxed the cell's atoms again at its volume, to 0.003 eV/Å, and found its force constants by perturbation theory, at 300 eV and Γ. They were interpolated to 4×4×4 wavevectors, with the long-ranged forces of the Born charges. A mode's diffusivity sums its couplings to the others by the heat flux, and we gave that sum's delta function a Gaussian's standard deviation of 0.42 meV, which is four spacings of the lower half of the modes. The modes have Bose–Einstein statistics, and the structure is frozen at every temperature. Anharmonicity, the long free paths of sound waves, any electrons' heat and a film's interfaces are left out.", "known_error": "It usually reads low, and it failed its check on changes. For about 35 chalcogenide glasses and films at room temperature, it gave a median of about 0.75 of the measured value, and 0.6 to 1.15 for eight in ten. Most bulk selenides read about 0.7, as did Ge₂Sb₂Te₅, the best-measured film, while one laboratory's films and two Te-rich glasses mostly read high. It followed the changes among bulk Ge–Ga–Se glasses, but among like tellurides it did worse than assuming none. Other temperatures are unchecked, and many such glasses soften or crystallise below 600 K.", "at_300_k_w_per_m_k": 0.137, "along_x_y_and_z_at_300_k_w_per_m_k": [0.124, 0.151, 0.135], "by_temperature_w_per_m_k": {"100 K": 0.122, "150 K": 0.13, "200 K": 0.134, "250 K": 0.136, "300 K": 0.137, "400 K": 0.138, "500 K": 0.138, "600 K": 0.139}}, "dielectric_response": {"method": "Perturbation theory in r²SCAN+rVV10 by our DFT code, on one shifted k-point, with the ions' part from the harmonic modes at Γ. One soft mode can dominate that part in a cell.", "known_error": "These weren't checked against measurements, and defect levels in a quenched cell's gap can inflate them. In 99 chalcogenide cells the electronic constant was a median 6% above that of a method in VASP, and the static one 9%.", "electronic_dielectric_constant": 7.36, "static_dielectric_constant": 11.7, "mean_born_charges_e": {"As": 1.04, "Ge": 2.28, "Se": -1.24}}, "run_times": ["r²SCAN+rVV10 relaxation, perturbation theory with a field and Allen–Feldman sums in our DFT code (100 atoms): 1,059 s on 16 vCPUs (AMD EPYC)."]}